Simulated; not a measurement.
{"formula": "Tl3La2AcS6", "space_group": "C2/m", "property": "spin–orbit splittings at the band edges", "method": {"name": "r²SCAN with spin–orbit coupling", "program": "dft", "known_error": "In our tests on 11 semiconductors with no atom heavier than tellurium, r²SCAN's split-off energies were typically 5% under the measured ones (in Carrier and Wei, arXiv:cond-mat/0403409), while its gaps are usually too narrow, and its spin splittings have had only one test against measurement (Sakano et al., arXiv:1205.3005)."}, "notes": ["The bands, and so the gap, were made self-consistent with spin–orbit coupling, with no atom moved.", "The crystal has an inversion, which with time reversal keeps every level twofold, so no band's spins are split.", "Coordinates of k are in the reciprocal axes of the conventional cell.", "The remaining notes are on the crystal's structure and ground state.", "The gap in r²SCAN+rVV10 is typically 20 to 30% too narrow, by our tests."], "values": {"r²SCAN_gap_without_the_coupling_eV": 2.35, "r²SCAN_gap_with_the_coupling_eV": 2.29, "valence_top_at": "zone-boundary point k = (0, 0, 0.5)", "conduction_bottom_at": "near k = (0.39, 0.91, −0.41)", "valence_spin_splitting_meV": 0, "valence_spin_splitting_coefficient_α_eV_Å": 0, "conduction_spin_splitting_meV": 0, "conduction_spin_splitting_coefficient_α_eV_Å": 0}, "structure": {"cell": {"a": 7.461, "b": 12.917, "c": 7.754, "beta": 108.69}, "sites": [["Tl", "2a", 0, 0, 0], ["Tl", "4g", 0, 0.3335, 0], ["La", "4h", 0, 0.1666, 0.5], ["Ac", "2d", 0, 0.5, 0.5], ["S", "4i", 0.2282, 0, 0.709], ["S", "8j", 0.2411, 0.3293, 0.7113]], "relaxed_in": "r²SCAN+rVV10", "starting_structure": "a calculated one from the Alexandria database"}, "ground_state": {"method": "r²SCAN+rVV10", "program": "dft", "energy_above_hull_meV_per_atom": 22, "magnetic_order": "none"}, "notes_on_the_results": {"notes": ["Without the coupling, neither edge is a threefold level that lies clear of the other bands, so no split-off energy is given."]}, "run_times": {"this_property": ["r²SCAN single point, 2 runs (12 atoms): 18 s (3×3×3 k-mesh) and 46 s (5×5×5 k-mesh) on 4 vCPUs (Intel Xeon).", "r²SCAN single point with band energies, 2 runs (12 atoms, 3×3×3 k-mesh): 17 s (bands at 49 k-points) and 22 s (bands at 70 k-points) on 16 vCPUs (Intel Xeon).", "r²SCAN single point with band energies (12 atoms, 3×3×3 k-mesh, bands at 30 k-points): 29 s on 4 vCPUs (Intel Xeon).", "r²SCAN+SOC single point with band energies (12 atoms, 3×3×3 k-mesh, with a search for the band edges over many further k-points): 5.0 min on 16 vCPUs (AMD EPYC).", "Together these used 96 vCPU-minutes."]}}